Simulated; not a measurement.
{"formula": "ScRh3Al2", "space_group": "P4/mmm", "property": "optical response and colour of a metal", "method": {"name": "r²SCAN", "program": "dft", "known_error": "In our tests on 21 metals, its reflectance near 633 nm missed the measured one by 4 percentage points in the median, but by 19 to 28 in copper, TiN and AuAl₂, and in an earlier test by 38 in VN."}, "notes": ["The spectrum is that of independent particles, without local fields or spin–orbit coupling. The free electrons' damping isn't calculated, but taken as 0.1 eV. The transitions between bands are smeared by 0.1 eV, and their lifetimes, which would smooth peaks and dips, are left out.", "A reflectance is a flat surface's at normal incidence, and the colour is that of its mirror reflection in daylight. They and ε are means over polarisations. The film is free-standing and has that mean ε, and the sunlight is AM1.5G. The sphere is far smaller than the wavelength, and a value for a range is a mean over photon energy.", "The lowest plasmon is taken as the first energy at which ε₁ rises through zero with an ε₂ under 2, or under 5 if that zero is sharp. The strongest peak of energy loss can lie far higher. Over 8 eV ε₁ often grazes zero, so the plasmon can be many eV wide, and another zero could have counted. Its energy hasn't been tested against measurement."], "caution": "The crystal's structure or ground state is in some doubt; see the notes after the results.", "structure": {"cell": {"a": 3.056, "c": 9.178}, "sites": [["Sc", "1a", 0, 0, 0], ["Rh", "1d", 0.5, 0.5, 0.5], ["Rh", "2h", 0.5, 0.5, 0.1817], ["Al", "2g", 0, 0, 0.3386]], "relaxed_in": "r²SCAN", "starting_structure": "a calculated one from the Alexandria database"}, "values": {"unscreened_plasma_energy_of_free_electrons_eV": 3.7, "least_unscreened_plasma_energy_over_polarisations_eV": 3.19, "polarisation_of_plasmon_and_onset": "across c", "lowest_plasmon_eV": 16.96, "interband_onset_eV": null, "reflectance_percent": {"450 nm": 40, "550 nm": 46, "633 nm": 49, "650 nm": 50}, "permittivity_at_633_nm": {"ε1": 0.66, "ε2": 15}, "interband_ε2": {"0.5 eV": 51, "0.75 eV": 39, "1 eV": 32, "1.25 eV": 28, "1.5 eV": 21, "2 eV": 14, "3 eV": 11, "5 eV": 12}, "colour_CIELAB": {"L*": 74, "a*": 1, "b*": 6, "C*": 6}, "sunlight_absorbed_by_an_opaque_piece_percent": 46, "daylight_through_a_10_nm_film_percent": 32, "width_of_hyperbolic_range_eV": 0.0, "absorption_of_a_small_sphere_in_water_um2_per_um3": {"400 to 700 nm": 17, "700 to 1350 nm": 6.0}, "mean_interband_ε2_from_800_to_2500_nm": 33}, "ground_state": {"method": "r²SCAN", "program": "dft", "energy_above_hull_meV_per_atom": 52, "magnetic_order": "none"}, "notes_on_the_results": {"notes": ["The free electrons' plasma energy is 3.70 eV (3.9 across c and 3.2 along c). The plasmon is given for light polarised across c, where the crystal conducts best. That polarisation's ε₁ first rises through zero at 0.76 eV, but with an ε₂ of 31 that is too damped to count as a plasmon. The lowest zero that is sharp, or has little loss, is the plasmon at 16.96 eV.", "For light polarised across c, the ε₂ of the transitions between bands is already over 1 at 0.3 eV, the lowest energy that is looked at, so no onset is given. A clear window, in which it stays under 1 just above the plasmon, is looked for only where the plasmon lies under 5 eV.", "At 633 nm, by axis, ε is 2.9 + 16i across c and −3.8 + 13i along c. Depending on the polarisation, it reflects 47% across c and 53% along c, a contrast of 7 points by the unrounded values.", "The absorption of a small sphere of it in water has no strong, clear peak between 0.5 and 5 eV, but rises to 42 μm² per μm³ by 5 eV. The sphere's plasmon needs ε₁ near −3.5 and a small ε₂.", "From 1.72 eV to 2.44 eV, ε₁ is negative for one polarisation and positive for another, and that is the widest of several such stretches. But to count as hyperbolic it has to be larger in size than ε₂ in both, and no such range is 0.05 eV wide. Within that stretch it comes nearest at 2.00 eV, where ε is 3.0 + 16i across c and −3.4 + 13i along c.", "The remaining notes are on the crystal's structure and ground state.", "Another structure of this formula, one from Alexandria in space group P-3m1, lies 47 meV per atom below the crystal."]}, "run_times": {"this_property": ["r²SCAN single point with independent-particle optics (6 atoms, 726 k-points, 363-point k-mesh for the optics, 82 bands, k·p interpolation between the k-points): 41 s on 4 vCPUs (Intel Xeon)."]}}